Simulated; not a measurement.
{"formula": "K3NaSe2", "space_group": "Ibam", "property": "spin–orbit splittings at the band edges", "method": {"name": "r²SCAN with spin–orbit coupling", "program": "dft", "known_error": "In our tests on 11 semiconductors with no atom heavier than tellurium, r²SCAN's split-off energies were typically 5% under the measured ones (in Carrier and Wei, arXiv:cond-mat/0403409), while its gaps are usually too narrow, and its spin splittings have had only one test against measurement (Sakano et al., arXiv:1205.3005)."}, "notes": ["The bands, and so the gap, were made self-consistent with spin–orbit coupling, with no atom moved.", "The crystal has an inversion, which with time reversal keeps every level twofold, so no band's spins are split.", "The remaining notes are on the crystal's structure and ground state.", "The gap in r²SCAN+rVV10 is typically 20 to 30% too narrow, by our tests."], "caution": "Some of these results are doubtful; see the notes after them.", "structure": {"cell": {"a": 7.306, "b": 15.67, "c": 6.704}, "sites": [["K", "4a", 0, 0, 0.25], ["K", "8j", 0.2092, 0.318, 0], ["Na", "4b", 0.5, 0, 0.25], ["Se", "8j", 0.2215, 0.6145, 0]], "relaxed_in": "r²SCAN+rVV10", "starting_structure": "a calculated one from the Alexandria database"}, "values": {"r²SCAN_gap_without_the_coupling_eV": 2.6, "r²SCAN_gap_with_the_coupling_eV": 2.52, "valence_top_at": "Γ", "conduction_bottom_at": "Γ", "valence_spin_splitting_meV": 0, "valence_spin_splitting_coefficient_α_eV_Å": 0, "conduction_spin_splitting_meV": 0, "conduction_spin_splitting_coefficient_α_eV_Å": 0}, "ground_state": {"method": "r²SCAN+rVV10", "program": "dft", "energy_above_hull_meV_per_atom": 41, "magnetic_order": "none"}, "notes_on_the_results": {"notes": ["Without the coupling, the valence edge at Γ has three levels within 30 meV. With it, the second pair of levels there lies 22 meV lower than the first, and the third 100 meV lower. The closest fit to one threefold level has a split-off energy of 87 meV. That doesn't count as a value, since without the coupling another level lies only 72 meV beyond them, and may be among those pairs.", "Without the coupling, the conduction edge isn't a threefold level that lies clear of the other bands, so it gets no split-off energy."]}, "run_times": {"this_property": ["r²SCAN single point, 2 runs (12 atoms): 9 s (32 k-points) and 17 s (120 k-points) on 4 vCPUs (Intel Xeon 6975P-C).", "r²SCAN single point with band energies, 2 runs (12 atoms, 32 k-points): 15 s (bands at 4 k-points) and 18 s (bands at 60 k-points) on 4 vCPUs (Intel Xeon).", "r²SCAN+SOC single point with band energies (12 atoms, 32 k-points, with a search for the band edges over many further k-points): 16 s on 16 vCPUs (Intel Xeon).", "Together these used 8.2 vCPU-minutes."]}}